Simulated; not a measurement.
{"formula": "VSeI", "space_group": "I-4m2", "property": "electric field gradients and quadrupole couplings", "method": {"name": "r²SCAN+rVV10", "program": "dft", "known_error": "In our tests on 74 crystals, none a known magnet or with a U, 83 quadrupole couplings lay typically 10% from the measured ones, but small ones can be far off, and in four salts with nearly degenerate d orbitals Fe's Mössbauer splittings were mostly 1.6 to 3 times too large."}, "notes": ["The gradients are for atoms at rest. Vzz is the tensor's principal value of largest size. A coupling is the size of eQVzz/h, for the isotope's tabulated quadrupole moment Q (Stone, IAEA, INDC(NDS)-0833, 2021).", "Spin–orbit coupling is left out, which can move the gradients at and beside I. In our tests it moved some heavy elements' by next to nothing, and Bi's in Bi₂Se₃ by over half.", "The gradients are those of the magnetic state, whose order, uneven filling of the orbitals or slight distortion can give a site a gradient or an asymmetry that the structure's symmetry forbids. Where it makes a site's atoms differ, the largest is given. An NQR line leaves out the hyperfine field of that order, which would split it.", "The remaining notes are on the crystal's structure and ground state.", "Without a U, the gap in r²SCAN+rVV10 of a compound with moments on an open d shell can be several times too narrow.", "r²SCAN+rVV10 can choose the wrong magnetic order, or give one to a crystal that really has none."], "caution": "Some of these results are doubtful; see the notes after them.", "structure": {"cell": {"a": 7.707, "c": 10.508}, "sites": [["V", "8i", 0.2238, 0, 0.0978], ["Se", "8i", 0.2334, 0, 0.8688], ["I", "8i", 0.2563, 0, 0.3765]], "relaxed_in": "r²SCAN+rVV10", "starting_structure": "a guess, made by putting other elements into another crystal's structure, and relaxing or resizing it with learned potentials"}, "values": {"sites": {"V": {"Vzz_1e21_V_per_m2": 3.46, "asymmetry": 0.92, "isotope": "51V", "quadrupole_coupling_size_MHz": 4.35, "highest_NQR_line_MHz": 0.848}, "Se": {"Vzz_1e21_V_per_m2": -6.75, "asymmetry": 0.4}, "I": {"Vzz_1e21_V_per_m2": -15.8, "asymmetry": 0.03, "Vzz_axis": "at 61° to its shortest bond (to V)", "isotope": "127I", "quadrupole_coupling_size_MHz": 263, "highest_NQR_line_MHz": 79.0}}}, "ground_state": {"method": "r²SCAN+rVV10", "program": "dft", "energy_above_hull_meV_per_atom": 16, "magnetic_order": "antiferromagnetic", "kind_of_order_is_decided_in_this_method": false}, "notes_on_the_results": {"notes": ["Among the atoms of I, Vzz lies along 4 different directions.", "By Löwdin's projections, I's p orbital along the axis of Vzz holds 1.82 electrons, and the two across it 1.73 each on average. These counts move charge from anions to cations, so they compare only between sites with like neighbours, and to about 0.03 electron. In our tests an imbalance of under 0.2 electron followed the gradient poorly.", "Where the asymmetry is near 1, Vzz's sign and axis say little.", "The remaining notes are on the crystal's structure and ground state.", "The crystal's relaxation began in space group F-43m with 12 atoms in the primitive cell, and didn't keep that symmetry.", "The magnetic order is undecided, since the states that were compared may fill their orbitals differently.", "Against the structure on which the magnetic orders were first compared, the lowest one's relaxation strains the crystal by up to 2.1% and shifts atoms by up to 0.13 Å."]}, "run_times": {"this_property": ["r²SCAN+rVV10 single point with electric field gradients (24 atoms, 64 k-points, spin-polarised): 1.7 min on 16 vCPUs (Intel Xeon).", "r²SCAN+rVV10 single point (24 atoms, 64 k-points, spin-polarised): 58 s on 16 vCPUs (Intel Xeon).", "Together these used 42 vCPU-minutes."]}}